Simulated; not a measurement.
{"formula": "CaNbRu", "space_group": "P4/nmm", "property": "electric field gradients and quadrupole couplings", "method": {"name": "r²SCAN", "program": "dft", "known_error": "In our tests on 74 crystals, none a known magnet or with a U, 83 quadrupole couplings lay typically 10% from the measured ones, but small ones can be far off, and in four salts with nearly degenerate d orbitals Fe's Mössbauer splittings were mostly 1.6 to 3 times too large."}, "notes": ["The gradients are for atoms at rest. Vzz is the tensor's principal value of largest size. A coupling is the size of eQVzz/h, for the isotope's tabulated quadrupole moment Q (Stone, IAEA, INDC(NDS)-0833, 2021).", "The gradients are those of the magnetic state, whose order, uneven filling of the orbitals or slight distortion can give a site a gradient or an asymmetry that the structure's symmetry forbids. Where it makes a site's atoms differ, the largest is given. An NQR line leaves out the hyperfine field of that order, which would split it."], "caution": "Some of these results are doubtful; see the notes after them.", "values": {"sites": {"Ca": {"Vzz_1e21_V_per_m2": -0.35, "asymmetry": 0.0, "isotope": "43Ca", "quadrupole_coupling_size_MHz": 0.344, "highest_NQR_line_MHz": 0.074}, "Nb": {"Vzz_1e21_V_per_m2": 7.47, "asymmetry": 0.0, "Vzz_axis": "along c", "isotope": "93Nb", "quadrupole_coupling_size_MHz": 57.8, "highest_NQR_line_MHz": 9.63}, "Ru": {"Vzz_1e21_V_per_m2": -2.26, "asymmetry": 0.0, "isotope": "101Ru", "quadrupole_coupling_size_MHz": 25.1, "highest_NQR_line_MHz": 7.53}}}, "structure": {"origin_choice": 2, "cell": {"a": 4.419, "c": 7.109}, "sites": [["Ca", "2c", 0.25, 0.25, 0.354], ["Nb", "2a", 0.75, 0.25, 0], ["Ru", "2c", 0.25, 0.25, 0.822]], "relaxed_in": "r²SCAN", "starting_structure": "a calculated one from the Alexandria database"}, "ground_state": {"method": "r²SCAN", "program": "dft", "energy_above_hull_meV_per_atom": 104, "magnetic_order": "ferromagnetic"}, "notes_on_the_results": {"notes": ["By Löwdin's projections, Nb's d orbitals hold 4.25 electrons, and dxy + dx²−y² − (dxz + dyz)/2 − dz² is −0.04, with z along the axis of Vzz. These counts move charge from anions to cations, so they compare only between sites with like neighbours, and to about 0.03 electron. A positive imbalance makes Vzz more positive, but uneven p orbitals, which aren't counted, often outweigh it.", "At Ca and Ru, a coarser mesh of k-points may change the gradient by up to a quarter, or by 0.04 × 10²¹ V/m² where it is small.", "The remaining notes are on the crystal's structure and ground state.", "DFT often gives a metal weak moments that the real one lacks, so this one's may not be real."]}, "run_times": {"this_property": ["r²SCAN single point with electric field gradients, 2 runs (6 atoms, spin-polarised): 26 s (2,704 k-points) and 46 s (1,400 k-points) on 16 vCPUs.", "r²SCAN single point (6 atoms, 640 k-points, spin-polarised): 34 s on 4 vCPUs (AMD EPYC).", "Together these used 21 vCPU-minutes."]}}